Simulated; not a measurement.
{"formula": "YScS3", "space_group": "Pnma", "property": "band gap", "method": {"name": "HSE06, without phonons or spin–orbit coupling, but for the values that name the coupling", "program": "dft", "known_error": "In our tests on 150 semiconductors to which it gave 1 to 4 eV, HSE06 missed the measured gap by 0.3 eV on average, and was up to about 1 eV too narrow in ionic ones."}, "notes": ["Coordinates of k are in the reciprocal axes of the conventional cell."], "structure": {"cell": {"a": 7.006, "b": 9.522, "c": 6.385}, "sites": [["Y", "4c", 0.0998, 0.25, 0.4601], ["Sc", "4a", 0, 0, 0], ["S", "4c", 0.4518, 0.25, 0.6435], ["S", "8d", 0.1849, 0.5708, 0.6768]], "relaxed_in": "r²SCAN", "starting_structure": "a calculated one from the Materials Project"}, "values": {"band_gap_eV": 2.76, "gap_type": "indirect", "valence_top_at": "Γ", "conduction_bottom_at": "zone-boundary point k = (0.5, 0, 0.5)", "least_direct_gap_eV": 2.95, "least_direct_gap_at": "Γ", "band_gap_with_spin_orbit_eV": 2.75}, "ground_state": {"method": "r²SCAN", "program": "dft", "energy_above_hull_meV_per_atom": 11, "band_gap_eV": 2.14, "magnetic_order": "none"}, "notes_on_the_results": {"notes": ["The gap with spin–orbit coupling is HSE06's, less the 0.01 eV that the coupling takes from the gap in r²SCAN on this structure."]}, "run_times": {"this_property": ["HSE06 single point with band energies (20 atoms, 24 k-points, bands at 4 k-points): 46 s on 16 vCPUs (Intel Xeon).", "r²SCAN+SOC single point with band energies (20 atoms, 24 k-points, with a search for the band edges over many further k-points): 18 s on 16 vCPUs (AMD EPYC).", "Together these used 17 vCPU-minutes.", "Of these, the runs added for a study of the band edges with spin–orbit coupling (methods run: r²SCAN+SOC) used 4.8 vCPU-minutes.", "A calculation may also rest on runs that weren't added for it."]}}